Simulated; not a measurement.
{"formula": "Sr2Ag5Al3", "space_group": "Ibam", "property": "optical response and colour of a metal", "method": {"name": "r²SCAN", "program": "dft", "known_error": "In our tests on 21 metals, its reflectance near 633 nm missed the measured one by 4 percentage points in the median, but by 19 to 28 in copper, TiN and AuAl₂, and in an earlier test by 38 in VN."}, "notes": ["The spectrum is that of independent particles, without local fields or spin–orbit coupling. The free electrons' damping isn't calculated, but taken as 0.1 eV. The transitions between bands are smeared by 0.1 eV, and their lifetimes, which would smooth peaks and dips, are left out.", "A reflectance is a flat surface's at normal incidence, and the colour is that of its mirror reflection in daylight. They and ε are means over polarisations. The film is free-standing and has that mean ε, and the sunlight is AM1.5G. The sphere is far smaller than the wavelength, and a value for a range is a mean over photon energy.", "r²SCAN puts the filled d bands of Ag too high, so any transitions from them begin too low, in a true metal by some tenths of an eV.", "The lowest plasmon is taken as the first energy at which ε₁ rises through zero with an ε₂ under 2, or under 5 if that zero is sharp. The strongest peak of energy loss can lie far higher. Over 8 eV ε₁ often grazes zero, so the plasmon can be many eV wide, and another zero could have counted. Its energy hasn't been tested against measurement."], "values": {"unscreened_plasma_energy_of_free_electrons_eV": 3.4, "least_unscreened_plasma_energy_over_polarisations_eV": 2.78, "polarisation_of_plasmon_and_onset": "along b", "lowest_plasmon_eV": 9.23, "interband_onset_eV": null, "reflectance_percent": {"450 nm": 63, "550 nm": 65, "633 nm": 67, "650 nm": 68}, "permittivity_at_633_nm": {"ε1": -12, "ε2": 16}, "interband_ε2": {"0.5 eV": 66, "0.75 eV": 63, "1 eV": 54, "1.25 eV": 37, "1.5 eV": 25, "2 eV": 15, "3 eV": 6.3, "5 eV": 3.6}, "plasmonic_quality_−ε1/ε2_at_633_nm": 0.73, "colour_CIELAB": {"L*": 85, "a*": 0, "b*": 3, "C*": 3}, "sunlight_absorbed_by_an_opaque_piece_percent": 31, "daylight_through_a_10_nm_film_percent": 29, "width_of_hyperbolic_range_eV": 0.0, "absorption_of_a_small_sphere_in_water_um2_per_um3": {"400 to 700 nm": 24, "700 to 1350 nm": 4.0}, "mean_interband_ε2_from_800_to_2500_nm": 48}, "structure": {"cell": {"a": 10.816, "b": 13.505, "c": 6.019}, "sites": [["Sr", "8j", 0.2298, 0.1387, 0], ["Ag", "4a", 0, 0, 0.25], ["Ag", "8g", 0, 0.2925, 0.25], ["Ag", "8j", 0.1753, 0.4076, 0], ["Al", "4b", 0.5, 0, 0.25], ["Al", "8j", 0.0876, 0.8549, 0]], "relaxed_in": "r²SCAN", "starting_structure": "a calculated one from the Alexandria database"}, "ground_state": {"method": "r²SCAN", "program": "dft", "energy_above_hull_meV_per_atom": 60, "magnetic_order": "none"}, "notes_on_the_results": {"notes": ["The free electrons' plasma energy is 3.40 eV (2.8 along a, 4.0 along b and 3.3 along c). The plasmon is given for light polarised along b, where the crystal conducts best. With the transitions between bands, the lowest plasmon lies at 9.23 eV, where that polarisation's ε₁ rises through zero and ε₂, with the free electrons' part, is 1.4.", "For light polarised along b, the ε₂ of the transitions between bands is already over 1 at 0.3 eV, the lowest energy that is looked at, so no onset is given. A clear window, in which it stays under 1 just above the plasmon, is looked for only where the plasmon lies under 5 eV.", "At 633 nm, depending on the polarisation, it reflects 63% along a, 70% along b and 68% along c, a contrast of 7 points.", "The absorption of a small sphere of it in water has no strong, clear peak between 0.5 and 5 eV, but rises to 100 μm² per μm³ by 5 eV. The sphere's plasmon needs ε₁ near −3.5 and a small ε₂.", "From 0.57 eV to 0.84 eV, ε₁ is negative for one polarisation and positive for another. But to count as hyperbolic it has to be larger in size than ε₂ in both, and no such range is 0.05 eV wide. Within that stretch it comes nearest at 0.72 eV, where ε is 9.8 + 63i along a, −21 + 64i along b and 1.1 + 66i along c."]}, "run_times": {"this_property": ["r²SCAN single point with independent-particle optics (20 atoms, 144 k-points, 270 bands, k·p interpolation between the k-points): 2.3 min on 16 vCPUs (Intel Xeon)."]}}